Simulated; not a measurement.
{"film": "amorphous In–Ga–Zn oxide (In:Ga:Zn = 2:2:1)", "defect": "one added H", "method": "Plane-wave PAW DFT in VASP 6.6.1, with the potentials In_d, Ga_d_GW, Zn, O and H, at 450 eV, in a periodic amorphous cell of about 72 metal atoms, made self-consistent at the one k-point (¼, ¼, ¼). Each run begins with a rough one in PBEsol, which in a charged cell gives a BRMIX warning, as it starts from neutral atoms. Every run is a single point at a structure that r²SCAN relaxed in our DFT code, in a cell that a learned potential had quenched. A defect's structure is a minimum from a search about one site. It needn't be the lowest there, nor its charge the stable one. The cell has one defect for about 100 O, and a uniform background cancels any charge. Its O are matched to the perfect film's by the least movement, which also names any vacant site, and a distance from the defect is from the nearest of that site and its H. r²SCAN and LAK are meta-GGAs, and HSE06 is a screened hybrid. A quadrupole coupling, as NMR sees it, is C_Q = eQV_zz/h, where V_zz is the largest principal value in size of the electric field gradient at the nucleus, with the atoms at rest and no spin. η is that tensor's asymmetry, from 0 to 1, and near 1 the sign of C_Q means little. Q is 2.85783 for ²H, −25.58 for ¹⁷O, 772 for ¹¹⁵In, 107 for ⁷¹Ga and 122 for ⁶⁷Zn, in mb (Pyykkö, Mol. Phys. 116, 1328, 2018), the last good to 8%. The cores are frozen, so their polarisation is left out. The atoms described are any H, any hydroxyl's O, the nearest metal to any H on metal and, where electrons are trapped, the nearby metal or pair of metals whose spheres gain most s electrons in r²SCAN. Beside an H, those must also match the metals that hold the electrons in our DFT code. If that leaves no O or no metal, the most changed one is added, which is that within 4 Å whose 1s level the defect moves most, up or down. In, Ga and Zn count as bonded to O within 2.65, 2.35 and 2.5 Å, and to H within 2.45, 2.2 and 2.25, and H to O within 1.3.", "film's_making": "The film is modelled by 8 cubic, periodic and stoichiometric cells of 168 atoms, with no surface and no hydrogen of their own. A learned potential cooled each from a melt, at 10 K/ps from 1,900 to 700 K, at no pressure. r²SCAN relaxed the cells to zero pressure, though a cube keeps a shear stress of about 1 GPa, and aged them: it put a vacancy (neutral, and +2) or a proton at each O, or a hydride beside each metal atom, relaxed, undid that and relaxed again, and kept any form that was over 0.04 eV lower with no O–O or metal–metal bond. A wider search can still find lower ones. A sputtered or ALD film isn't made so, and its structure may differ.", "known_errors": "Against PySCF's r²SCAN with all electrons in 11 small molecules, the gradients at In, Ga and Zn were on average 10 to 12% too small with the usual potentials, and 2 to 4% with semicore ones, which free the next s and p shells. With either they were about 4% too small at O, and 3% too large at H. In four cells of amorphous InGaZnO₄, semicore potentials raised In's by 10%, Ga's by 9% and Zn's by 4%. No value here is corrected for that. In five defects' cells with the usual potentials, a cutoff of 600 eV or four k-points moved an element's in r²SCAN by under 1% on average. No larger cell was tried, and no second code has repeated a film.", "lab_check": "Against seven measured couplings of Zn, Ga and O in crystalline oxides and hydroxides, r²SCAN's median miss was 20%, which misses our bar of 15%, LAK's 20% and HSE06's 18%. r²SCAN's were 20 to 26% too small at three Ga, 43% at the one Zn, and up to 17% too large at three O. With semicore potentials, which we tried afterwards, its median miss was 18%. We found none at In or H, or in a film.", "series": "Quadrupole couplings: added H atoms in amorphous In–Ga–Zn oxide (In:Ga:Zn = 2:2:1)", "cell": {"name": "cell 8, site 157", "atoms_with_no_defect": "In28 Ga28 Zn14 O98", "side_Å": 12.98, "film's_density_g/cm³": 5.88}, "charge": "−1", "hydrogen_is": "H on metal", "atoms_within_4_Å_of_the_defect_or_described_below,_by_their_numbers_in_this_cell,_xyz_in_Å": "H 168: 0.00 0.00 0.00; Zn 61: 1.61 0.47 0.02; Ga 37: -0.37 -1.40 -0.86; O 156: 1.34 -1.16 -1.85; O 83: -1.94 -0.51 -1.59; O 112: 1.37 1.50 1.70; O 74: -0.42 -2.61 0.63; O 157: -1.66 0.89 2.02; O 107: -1.08 2.42 -1.41; Ga 47: -0.26 2.10 2.24; O 73: 2.97 -0.81 0.44; Ga 30: -1.80 1.11 -2.60; O 132: 2.70 1.74 -1.11; Zn 62: 1.14 0.10 -3.27; O 167: -0.40 -3.05 -1.96; Ga 44: -0.66 -2.60 2.49; O 159: -0.15 -1.20 3.54; Zn 65: 3.35 -1.63 -1.18; O 139: -0.38 1.08 -3.77; O 95: -0.83 3.61 1.42", "about_this_form": ["This form came from a search for H on metal, which usually isn't the lowest at this charge: in r²SCAN a hydroxyl beside a metal–metal bond is often lower."], "nuclei": [{"nucleus": "²H of atom 168", "is": "an H on metal", "neighbours_(and_how_many_O_each_metal_has)": "Zn at 1.68 Å (4 O), Ga at 1.69 Å (4 O); nearest O at 2.56 and 2.56 Å", "C_Q_MHz": {"r²SCAN": 0.062, "LAK": 0.064, "HSE06": 0.064}, "η": {"r²SCAN": 0.53, "LAK": 0.52, "HSE06": 0.52}}, {"nucleus": "¹⁷O of atom 139", "is": "the most changed O within 4 Å", "neighbours_(and_how_many_O_each_metal_has)": "Ga at 1.84 Å (4 O), Zn at 1.88 Å (4 O), In at 2.13 Å (5 O)", "from_the_defect_Å": 3.94, "in_the_perfect_film": "Ga at 1.83 Å (4 O), Zn at 1.91 Å (4 O), In at 2.11 Å (6 O)", "moved_from_there_Å": 0.06, "in_the_perfect_film_in_r²SCAN": {"C_Q_MHz": 3.26, "η": 0.82}, "C_Q_MHz": {"r²SCAN": 3.76, "LAK": 3.53, "HSE06": 3.86}, "η": {"r²SCAN": 0.39, "LAK": 0.39, "HSE06": 0.43}}, {"nucleus": "⁶⁷Zn of atom 61", "is": "the nearest metal to an H on metal", "neighbours": "O at 1.92, 1.98, 2.01 and 2.49 Å; H at 1.68 Å; nearest metal Ga at 2.87 Å", "from_the_defect_Å": 1.68, "in_the_perfect_film": "O at 1.92, 1.92, 1.94 and 2.02 Å; nearest metal Zn at 3.02 Å", "moved_from_there_Å": 0.19, "in_the_perfect_film_in_r²SCAN": {"C_Q_MHz": 15.4, "η": 0.65}, "C_Q_MHz": {"r²SCAN": -10.7, "LAK": -10.7, "HSE06": -11.1}, "η": {"r²SCAN": 0.74, "LAK": 0.74, "HSE06": 0.72}}], "other_atoms_within_4_Å": {"columns": "the atom (and its neighbours), its distance from the defect in Å, C_Q in MHz in the perfect film in r²SCAN, the same here in r²SCAN, LAK and HSE06, and η here in r²SCAN", "rows": ["Ga 37 (4 O and 1 H, was 4 O) 1.69 12.2 -11.5 -11.7 -11.8 0.59", "O 156 (InGaZn3, was GaZn2) 2.56 4.67 1.88 1.91 1.85 0.46", "O 83 (Ga3) 2.56 5.97 6.49 6.11 6.73 0.26", "O 112 (Ga2Zn) 2.65 5.84 5.23 4.81 5.44 0.63", "O 74 (InGa2) 2.72 6.64 5.85 5.39 6.12 0.11", "O 157 (In2Ga) 2.77 -4.13 4.89 4.53 5.10 0.84", "O 107 (InGa2) 3.00 5.21 5.37 5.00 5.58 0.57", "Ga 47 (4 O) 3.08 10.4 13.1 13.0 13.5 0.33", "O 73 (Zn3) 3.11 5.10 4.50 4.14 4.69 0.18", "Ga 30 (4 O) 3.36 12.1 12.5 12.6 13.0 0.50", "O 132 (GaZn2) 3.39 -2.60 3.81 3.53 3.99 0.65", "Zn 62 (4 O) 3.46 24.7 31.6 32.0 32.1 0.50", "O 167 (In2Ga2, was InGa2) 3.65 4.72 -1.72 -1.67 -1.71 0.69", "Ga 44 (4 O) 3.66 18.3 16.0 16.0 16.7 0.58", "O 159 (InGaZn) 3.74 6.09 6.01 5.56 6.23 0.66", "Zn 65 (4 O) 3.90 -44.9 -40.6 -40.9 -42.7 0.59", "O 95 (InGa2) 3.97 5.49 5.53 5.10 5.75 0.49"]}, "run_times": ["r²SCAN ground state, with core levels and field gradients, in VASP, 2 runs (168 to 169 atoms): 648 to 729 s each on 16 vCPUs (AMD EPYC, Intel Xeon).", "LAK ground state, with core levels and field gradients, in VASP (169 atoms): 994 s on 16 vCPUs (Intel Xeon).", "HSE06 ground state, with core levels and field gradients, in VASP (169 atoms): 3,227 s on 16 vCPUs (AMD EPYC)."]}